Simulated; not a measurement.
{"step": "CH3O* → HCHO* + H*", "face": "NbSi₂(10-12)", "about": "Part of a network of reactions for the thermal atomic layer deposition of NbSi2 on itself. The slab was cut from the crystal at rev-vdW-DF2's lattice (a = 4.810, c = 6.607 Å), and is 7.6 Å thick, with its lowest 52% of atoms held and Si outermost. In rev-vdW-DF2 it had the lowest surface energy, by only 1 to 3%, of 24 endings of 6 low-index faces that aren't polar, each in its smallest cell, at chemical potentials midway between those of the film's equilibria with its two neighbouring solids. In rev-vdW-DF2's tests of this slab with Cl, CO and an adatom, a finer k-mesh than the energies' moved an energy of adsorption by up to 0.006 eV (0.5%), a wider cell (where the site was the same) by 0.01 eV (1.0%), and more held layers by 0.03 eV (2.5%), where the percentages are of those energies' mean size.", "method": "Plane-wave PAW DFT in our DFT code. rev-vdW-DF2 made the structures and vibrations, from starts that learned potentials proposed, and r²SCAN+rVV10, optB88-vdW and RPBE are single points on those structures. optB88-vdW is close kin to rev-vdW-DF2, so their agreement shows little, and RPBE has no dispersion, so it binds large fragments too weakly. A star marks what is adsorbed. Each fragment is alone in its cell on a clean face, where a film that grows is crowded and rough. Energies are electronic, with no zero-point energy unless they say so. The slab is Nb27Si60, with its lowest 45 atoms held, in a cell of 1.53 nm² by 22.5 Å, with a dipole correction. Its k-mesh is 2×2 shifted for structures and 3×3 shifted for energies, which are extrapolated from a Gaussian smearing of 0.2 eV. Each energy had a search for lower electronic states. rev-vdW-DF2's also tested for a magnet, and the other methods have spin only where it found one. Wavenumbers are with the slab held still, so by the reduced mass the stretch of a bond to one of its atoms is too low, by up to about half where that atom is much the lighter. Reactants and products are each at their lowest found, and apart, from runs that aren't among those timed here. Atoms count as bonded within 1.22 times the sum of their covalent radii plus 0.1 Å, and hollows of different stacking aren't told apart.", "search": "The learned potential PET-MAD began 18 scans and 40 guesses with the bonds half made, and refined the lowest, which it also tried at 24 other places. Another learned potential climbed from 32 copies of the lowest tops. DFT tried 4 of the lowest paths, and a lower one may exist. Moves between sites and conformers are taken to be faster than the step. One calculator jumped between all these structures, which is the likely cause of any warning on its trajectory's energy.", "known_errors": ["Against 15 barriers of small molecules on Ru, Rh, Ir and NiAl, derived from measurements (three are those of functionals that match molecular beams, one of them RPBE), the mean absolute error was 0.41 eV (46% of the mean size) in rev-vdW-DF2, 0.50 (55%) in r²SCAN+rVV10, 0.35 (39%) in optB88-vdW and 0.16 (18%) in RPBE. On average rev-vdW-DF2 put the 7 from the gas 0.56 eV (77%) too low, the 5 splittings on the surface 0.29 eV (31%) too low and the 3 recombinations 0.28 eV (22%) too high. In rev-vdW-DF2, 29 differences between them of over 0.2 eV (0.87 on average) were 58% off, and 86% had the right sign. So rev-vdW-DF2 missed our pass mark (0.2 eV and 25%, with differences under 50% off and 85% right in sign). RPBE met it. Trends between faces are barely tested. No measured case had a halogen, a precursor or a large ligand, or was on Mo or a silicide.", "A random 162 steps were searched again on PET-MAD alone, about three times as hard and from another seed. In rev-vdW-DF2 its top was over 0.1 eV lower (about 14% of a typical barrier) in 24, and that much higher in 11. Only 10 of the lower ones were converged saddles that lead to the products, and those were at most 0.5 eV lower.", "As a test of the program alone, VASP made r²SCAN+rVV10 single points on the same structures for 1099 steps of smaller fragments without spin. Its barriers differed from our DFT code's by a mean 0.004 eV (0.6% of their mean size), and by at most 0.03."], "outcome": "The top is a saddle that was converged on DFT's forces, with a negative curvature along its mode. DFT relaxations from its two sides gave the structures before and after it. Those could stop at 0.05 eV/Å, so either may be a shelf and no true minimum.", "top_above_the_reactants_eV": {"rev-vdW-DF2": 1.55, "r²SCAN+rVV10": 1.51, "optB88-vdW": 1.63, "RPBE": 1.65, "range": "0.14 eV, 9% of their mean size (0.12 eV without RPBE)"}, "reaction_energy_eV": {"rev-vdW-DF2": 0.26, "r²SCAN+rVV10": 0.25, "optB88-vdW": 0.23, "RPBE": 0.51, "range": "0.28 eV, 90% of their mean size (0.03 eV without RPBE)", "signs": "agree"}, "rates": {"about": "By transition-state theory, at kT/h over the highest in free energy of the top and the two sides, with no tunnelling, diffusion or count of equivalent paths. Where two fragments meet, a constant is per site, and is to be multiplied by both coverages. The adsorbate's atoms vibrate harmonically on a rigid slab, with imaginary modes and those under 50 cm⁻¹ raised to that, which understates the entropy of what is loosely bound.", "°C": [200, 300, 400], "forward": {"rev-vdW-DF2_zero_point_change_to_the_top_eV": -0.18, "rev-vdW-DF2_prefactor_over_the_top_at_300_°C_per_s": "1.0e+12", "log10_rate_constant_per_s": {"rev-vdW-DF2": [-2.7, -0.1, 1.7], "r²SCAN+rVV10": [-2.2, 0.3, 2.1], "optB88-vdW": [-3.5, -0.8, 1.2], "RPBE": [-3.7, -0.9, 1.0], "range": [1.5, 1.2, 1.1], "range_without_RPBE": [1.3, 1.1, 0.9]}}, "backward": {"rev-vdW-DF2_zero_point_change_to_the_top_eV": -0.05, "rev-vdW-DF2_prefactor_over_the_top_at_300_°C_per_s": "1.4e+13", "log10_rate_constant_per_s": {"rev-vdW-DF2": [-0.2, 2.2, 3.9], "r²SCAN+rVV10": [0.2, 2.5, 4.1], "optB88-vdW": [-1.3, 1.3, 3.1], "RPBE": [1.4, 3.5, 5.0], "range": [2.7, 2.2, 1.9], "range_without_RPBE": [1.5, 1.2, 1.0]}}}, "in_rev-vdW-DF2": {"apart": {"CH3O*": "O to 1 Nb and 1 Si", "HCHO*": "C to 1 Si; O to 2 Nb", "H*": "H to 1 Nb and 1 Si"}, "along_the_path": {"before": {"eV_against_the_top_on_the_structures_mesh": -1.24, "parting_C1–H2_Å": 1.1, "bonded": "O to 1 Nb and 1 Si"}, "top": {"eV_against_the_top_on_the_structures_mesh": 0.0, "parting_C1–H2_Å": 1.65, "bonded": "C to 1 Nb; H to 1 Nb and 1 Si; O to 1 Nb and 1 Si"}, "after": {"eV_against_the_top_on_the_structures_mesh": -0.57, "parting_C1–H2_Å": 2.73, "bonded": "C to 1 Nb; H to 1 Nb and 1 Si; O to 1 Nb and 1 Si"}}, "at_the_top": {"bonds_to_the_slab_Å": {"C1–Nb(s)": [2.39], "H2–Si(s)": [1.78], "H2–Nb(s)": [1.95], "O5–Si(s)": [1.78], "O5–Nb(s)": [2.29]}, "own_bonds_Å": {"C1–H3": 1.09, "C1–H4": 1.1, "C1–O5": 1.4}, "bader_charge_e": -1.13, "bader_charges_e": {"C1": 0.31, "H2": -0.27, "H3": 0.07, "H4": 0.05, "O5": -1.29}, "work_function_eV": {"clean": 4.98, "with_it": 4.59}, "d_band_centre_of_the_bonded_atoms_when_clean_eV": 0.64, "largest_move_of_a_slab_atom_Å": 0.68, "wavenumbers_cm-1": "800i 175 198 259 391 405 630 830 950 1127 1154 1411 1428 2956 3067", "structure_Å": "C1 0.00 0.00 1.67; H2 -1.43 0.13 0.86; H3 0.30 0.86 2.29; H4 -0.53 -0.79 2.22; O5 1.07 -0.48 0.91; Nb(s) -0.26 0.54 -0.64; Si(s) -2.69 -0.67 -0.10; Si(s) 1.02 -1.82 -0.26"}}, "notes_on_the_results": {"doubts": ["HCHO* moves an atom of the slab by 1.38 Å, so it doesn't simply lie on the face as that was cut."]}, "run_times": ["a search for a fragment's poses with the learned potential PET-MAD (92 atoms): 170 s on 16 vCPUs (AMD EPYC).", "a search for a step's saddles with the learned potential PET-MAD (92 atoms): 1,022 s on 16 vCPUs (Intel Xeon).", "rev-vdW-DF2 search for a saddle and its ends in our DFT code, with the learned potential PET-MAD choosing the steps, 2 runs (92 atoms): 511 to 1,538 s each on 16 vCPUs (AMD EPYC, Intel Xeon).", "rev-vdW-DF2 relaxation of a slab in our DFT code (87 atoms): 33 s on 16 vCPUs (AMD EPYC).", "rev-vdW-DF2 single point on a slab in our DFT code, with a search for lower electronic states, 3 runs (87 to 92 atoms): 16 to 320 s each on 16 vCPUs (AMD EPYC, Intel Xeon).", "r²SCAN+rVV10 single point on a slab in our DFT code, with a search for lower electronic states, 2 runs (87 to 92 atoms): 126 to 134 s each on 16 vCPUs (AMD EPYC).", "optB88-vdW single point on a slab in our DFT code, with a search for lower electronic states, 2 runs (87 to 92 atoms): 36 to 62 s each on 16 vCPUs (AMD EPYC).", "RPBE single point on a slab in our DFT code, with a search for lower electronic states, 2 runs (87 to 92 atoms): 31 to 97 s each on 16 vCPUs (AMD EPYC, Intel Xeon).", "searches for saddles and their ends with a learned potential, and not DFT (92 atoms): 8 s on one shared H100.", "rev-vdW-DF2 force constants of an adsorbate by finite differences in our DFT code (92 atoms): 370 s on 16 vCPUs (AMD EPYC)."]}